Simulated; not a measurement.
{"formula": "BaAg2GeTeS3", "space_group": "P1", "property": "infrared spectrum", "method": {"name": "r²SCAN+rVV10, from the harmonic vibrations at Γ and the Born charges, with the response to a field in r²SCAN", "program": "dft", "known_error": "In our tests of r²SCAN on 200 measured infrared and Raman lines of 41 crystals, half of the frequencies were within 1.6% and nine in ten within 7%, soft ones worst, but no intensity was compared with a measurement."}, "notes": ["By symmetry, the optical modes are 21A, seen in both Raman and infrared spectra.", "Only a few kinds of bond are examined in naming a mode's motion, so it may also stretch others.", "The lines are at their harmonic, transverse frequencies. Stability away from Γ wasn't calculated. Intensities are areas, averaged over directions and for a mole of the formula as it's written. A relative one has the largest as 100. Only the main shares of the kinetic energy are given.", "The values leave out spin–orbit coupling.", "The remaining notes are on the crystal's structure and ground state.", "r²SCAN+rVV10 puts Cu's and Ag's filled d levels too high, so such a compound's gap is typically 0.6 to 1.1 eV too narrow, and can close."], "caution": "Some of these results are doubtful; see the notes after them.", "structure": {"cell": {"a": 6.277, "b": 6.355, "c": 6.509, "alpha": 112.88, "beta": 114.03, "gamma": 98.78}, "sites": [["Ag", "1a", 0, 0, 0], ["Ag", "1a", 0.4074, 0.3532, 0.0298], ["Ba", "1a", 0.2233, 0.6607, 0.5462], ["Ge", "1a", 0.6632, 0.1142, 0.4728], ["Te", "1a", 0.0145, 0.497, 0.9019], ["S", "1a", 0.3162, 0.1445, 0.4726], ["S", "1a", 0.6607, 0.1095, 0.1278], ["S", "1a", 0.7252, 0.79, 0.5029]], "relaxed_in": "r²SCAN+rVV10", "starting_structure": "a calculated one from the Open Quantum Materials Database"}, "values": {"infrared_active_lines": 21, "strongest_line_cm-1": 386, "its_intensity_km_per_mol": 355, "total_intensity_km_per_mol": 1916, "highest_polar_longitudinal_frequency_cm-1": 404, "lines": [{"frequency_cm-1": 34, "symmetry": "A", "relative_intensity": 7, "raman_active": true, "kinetic_energy": "Ag 81%"}, {"frequency_cm-1": 41, "symmetry": "A", "relative_intensity": 2, "raman_active": true, "kinetic_energy": "Ag 40%, Ba 37%"}, {"frequency_cm-1": 49, "symmetry": "A", "relative_intensity": 5, "raman_active": true, "kinetic_energy": "Ag 51%, Ba 30%"}, {"frequency_cm-1": 56, "symmetry": "A", "relative_intensity": 0, "raman_active": true, "kinetic_energy": "Ag 62%, Te 17%"}, {"frequency_cm-1": 59, "symmetry": "A", "relative_intensity": 1, "raman_active": true, "kinetic_energy": "Ag 75%, Ba 16%"}, {"frequency_cm-1": 72, "symmetry": "A", "relative_intensity": 18, "raman_active": true, "kinetic_energy": "Ag 52%, Ba 24%, Te 16%"}, {"frequency_cm-1": 86, "symmetry": "A", "relative_intensity": 6, "raman_active": true, "kinetic_energy": "Ag 37%, Ba 24%, Te 22%"}, {"frequency_cm-1": 102, "symmetry": "A", "relative_intensity": 18, "raman_active": true, "kinetic_energy": "Ge 38%, S 30%, Ba 21%"}, {"frequency_cm-1": 119, "symmetry": "A", "relative_intensity": 20, "raman_active": true, "kinetic_energy": "Ba 51%, Te 40%"}, {"frequency_cm-1": 132, "symmetry": "A", "relative_intensity": 10, "raman_active": true, "kinetic_energy": "Ge 28%, Te 27%, S 27%"}, {"frequency_cm-1": 141, "symmetry": "A", "relative_intensity": 11, "raman_active": true, "kinetic_energy": "S 64%, Te 15%"}, {"frequency_cm-1": 158, "symmetry": "A", "relative_intensity": 10, "raman_active": true, "kinetic_energy": "S 43%, Te 30%, Ag 25%"}, {"frequency_cm-1": 162, "symmetry": "A", "relative_intensity": 12, "raman_active": true, "kinetic_energy": "S 68%, Ag 16%"}, {"frequency_cm-1": 185, "symmetry": "A", "relative_intensity": 8, "raman_active": true, "kinetic_energy": "S 90%"}, {"frequency_cm-1": 203, "symmetry": "A", "relative_intensity": 30, "raman_active": true, "kinetic_energy": "S 76%"}, {"frequency_cm-1": 222, "symmetry": "A", "relative_intensity": 77, "raman_active": true, "kinetic_energy": "S 74%"}, {"frequency_cm-1": 223, "symmetry": "A", "relative_intensity": 34, "raman_active": true, "kinetic_energy": "Ge 53%, Te 25%, S 21%"}, {"frequency_cm-1": 274, "symmetry": "A", "relative_intensity": 35, "raman_active": true, "kinetic_energy": "S 84%"}, {"frequency_cm-1": 357, "symmetry": "A", "relative_intensity": 42, "raman_active": true, "kinetic_energy": "S 90%", "motion": "stretches Ge–S"}, {"frequency_cm-1": 377, "symmetry": "A", "relative_intensity": 92, "raman_active": true, "kinetic_energy": "S 69%, Ge 30%", "motion": "stretches Ge–S"}, {"frequency_cm-1": 386, "symmetry": "A", "relative_intensity": 100, "raman_active": true, "kinetic_energy": "S 69%, Ge 31%", "motion": "stretches Ge–S"}]}, "ground_state": {"method": "r²SCAN+rVV10", "program": "dft", "energy_above_hull_meV_per_atom": 50, "magnetic_order": "none"}, "notes_on_the_results": {"notes": ["The second strongest line, at 377 cm⁻¹, is 92% as strong as the strongest, so a small error could make them change places.", "The Born charges, as means over directions and each element's atoms, are 1.08 for Ag, 2.82 for Ba, 2.82 for Ge, −1.46 for Te and −2.11 for S. A line's dipole needn't follow from the mean Born charges, since their principal values run from 0.45 to 1.55 for Ag, from −1.88 to −1.07 for Te and from −2.86 to −1.46 for S."]}, "run_times": {"this_property": ["r²SCAN+rVV10 finite-difference Γ-point phonons with their ground state (8 atoms, 6×6×6 k-mesh): 3.9 min on 16 vCPUs (AMD EPYC).", "r²SCAN DFPT permittivity and Born charges with their ground state (8 atoms, 6×6×6 k-mesh, further k-points of its own for the field's response): 3.3 min on 16 vCPUs (Intel Xeon).", "Together these used 1.9 vCPU-hours."]}}